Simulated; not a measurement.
{"fragment": "SiHBr", "formula": "SiHBr", "face": "W(110)", "about": "Part of a network of reactions for the thermal atomic layer deposition of W on itself. The slab was cut from the crystal at rev-vdW-DF2's lattice (a = 3.172 Å), and is 6.7 Å thick, with its lowest 50% of atoms held. In rev-vdW-DF2's tests of this slab with Cl, CO and an adatom, a finer k-mesh than the energies' moved an energy of adsorption by up to 0.04 eV (2.1%), a wider cell (where the site was the same) by 0.010 eV (0.5%), and more held layers by 0.02 eV (0.8%), where the percentages are of those energies' mean size.", "method": "Plane-wave PAW DFT. rev-vdW-DF2 made the structures and vibrations, from starts that learned potentials proposed, and r²SCAN+rVV10, optB88-vdW and RPBE are single points on those structures. optB88-vdW is close kin to rev-vdW-DF2, so their agreement shows little, and RPBE has no dispersion, so it binds large fragments too weakly. A star marks what is adsorbed. Each fragment is alone in its cell on a clean face, where a film that grows is crowded and rough. Energies are electronic, with no zero-point energy unless they say so. The slab is W64, with its lowest 32 atoms held, in a cell of 1.14 nm² by 25 Å, with a dipole correction. Its k-mesh is 3×3 for structures and 3×3 for energies, which are extrapolated from a Gaussian smearing of 0.2 eV. Each energy had a search for lower electronic states. rev-vdW-DF2's also tested for a magnet, and the other methods have spin only where it found one. Free molecules and solids were relaxed in rev-vdW-DF2 too, in cells and meshes of their own, and each method has one cutoff for them and the slab. Atoms count as bonded within 1.22 times the sum of their covalent radii plus 0.1 Å, and hollows of different stacking aren't told apart. Wavenumbers are with the slab held still, so by the reduced mass the stretch of a bond to one of its atoms is too low, by up to about half where that atom is much the lighter.", "search": "The learned potential PET-MAD relaxed 40 starts, which were made by docking it at random sites. It then tried 16 changes to the lowest. Another learned potential relaxed 96 more starts. DFT relaxed 3 of the proposed structures.", "known_errors": ["Against 9 binding energies of H, O and small molecules on Ru, Rh and Ir, derived from measurements, the mean absolute error was 0.33 eV (29% of the mean size) in rev-vdW-DF2, 0.49 (43%) in r²SCAN+rVV10, 0.33 (29%) in optB88-vdW and 0.29 (25%) in RPBE. In rev-vdW-DF2, all of them were too strong. RPBE's error is mostly that of NH₃ and two alkanes, which it binds too weakly or not at all. In rev-vdW-DF2, 7 differences between them of over 0.2 eV (0.61 on average) were 25% off, and 100% had the right sign. So rev-vdW-DF2 missed our pass mark (0.2 eV and 25%, with differences under 50% off and 85% right in sign). Trends between faces are barely tested. No measured case had a halogen, a precursor or a large ligand, or was on Mo or a compound.", "A random 75 early fragments were searched again, about three times as hard and from another seed. In rev-vdW-DF2 that found a state over 0.1 eV lower (3% of a mean formation energy) in 6 of them, by at most 0.8 eV. The larger ones among them had had about 50 to 65 starts on PET-MAD, where later ones have 112."], "first_starts_that_became_something_else_on_PET-MAD": {"SiH* + Br*": 24, "Br* + H* + Si*": 7, "SiBr* + H*": 1}, "formation_energy_eV": {"reaction": "SiH4(g) + HBr(g) → SiHBr* + 2 H2(g)", "rev-vdW-DF2": -2.87, "r²SCAN+rVV10": -3.19, "optB88-vdW": -2.74, "RPBE": -2.36, "range": "0.83 eV, 30% of their mean size (0.45 eV without RPBE)", "signs": "agree"}, "in_rev-vdW-DF2": {"bonded": "Si to 4 W; H to 1 W", "bonds_to_the_slab_Å": {"Si1–W(s)": [2.46, 2.48, 2.8, 2.96], "H2–W(s)": [1.83]}, "own_bonds_Å": {"Si1–H2": 1.74, "Si1–Br3": 2.23}, "bader_charge_e": -0.46, "bader_charges_e": {"Si1": 0.66, "H2": -0.5, "Br3": -0.63}, "work_function_eV": {"clean": 5.02, "with_it": 5.11}, "d_band_centre_of_the_bonded_atoms_when_clean_eV": 0.0, "largest_move_of_a_slab_atom_Å": 0.07, "wavenumbers_cm-1": "22 46 95 139 263 314 497 940 1596", "poses_and_their_eV_above_it_on_the_structures_mesh": [["Si to 4 W; H to 1 W", 0.0], ["Si to 4 W; H to 1 W", 0.06], ["Si to 3 W; H to 1 W; Br to 1 W", 0.2]], "structure_Å": "Si1 0.00 0.00 1.86; H2 -1.20 -1.25 1.86; Br3 0.04 0.05 4.10; W(s) 1.74 -1.25 0.06; W(s) 0.85 1.38 0.01; W(s) -1.04 -1.31 0.03; W(s) -1.90 1.35 0.05"}, "run_times": ["a search for a fragment's poses with the learned potential PET-MAD (67 atoms): 150 s on 16 vCPUs (Intel Xeon).", "relaxations with a learned potential, and not DFT (67 atoms): 13 s on one shared H100.", "rev-vdW-DF2 relaxation of a slab, 4 runs (64 to 67 atoms): 78 to 1,102 s each on 16 vCPUs (AMD EPYC, Intel Xeon).", "rev-vdW-DF2 single point on a slab, with a search for lower electronic states, 3 runs (64 to 67 atoms): 122 to 341 s each on 16 vCPUs (AMD EPYC, Intel Xeon).", "r²SCAN+rVV10 single point on a slab, with a search for lower electronic states, 2 runs (64 to 67 atoms): 133 to 151 s each on 16 vCPUs (AMD EPYC).", "optB88-vdW single point on a slab, with a search for lower electronic states, 2 runs (64 to 67 atoms): 43 to 45 s each on 16 vCPUs (AMD EPYC).", "RPBE single point on a slab, with a search for lower electronic states, 2 runs (64 to 67 atoms): 29 to 41 s each on 16 vCPUs (AMD EPYC).", "rev-vdW-DF2 force constants of an adsorbate by finite differences in the DFT code (67 atoms): 597 s on 16 vCPUs (AMD EPYC)."]}